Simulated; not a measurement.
{"formula": "Mn2CrVTe6", "space_group": "R3", "property": "band gap", "method": {"name": "HSE06, without phonons or spin–orbit coupling", "program": "dft", "known_error": "In our tests HSE06 left no gap in two magnets that are measured to have one of about 1 eV or more."}, "notes": ["The calculation keeps the crystal's symmetry, so it could miss a gap that needs orbitals or charges to order, or atoms to pair.", "The remaining notes are on the crystal's structure and ground state.", "r²SCAN+rVV10 can give a metal moments that are too large, or that the real one lacks, and can choose the wrong order."], "values": {"band_gap_eV": 0.0}, "structure": {"cell": {"a": 7.004, "c": 17.989}, "sites": [["Mn", "3a", 0, 0, 0], ["Mn", "3a", 0, 0, 0.4996], ["Cr", "3a", 0, 0, 0.1825], ["V", "3a", 0, 0, 0.6811], ["Te", "9b", -0.0004, 0.32, 0.0915], ["Te", "9b", -0.0004, 0.6779, 0.5912]], "relaxed_in": "r²SCAN+rVV10", "starting_structure": "a calculated one from the Alexandria database"}, "ground_state": {"method": "r²SCAN+rVV10", "program": "dft", "energy_above_hull_meV_per_atom": 40, "band_gap_eV": 0.0, "band_gap_with_spin_orbit_eV": 0.0, "magnetic_order": "ferromagnetic"}, "notes_on_the_results": {"notes": ["Neither spin has a gap at the Fermi level in HSE06."]}, "run_times": {"this_property": ["HSE06 single point with band energies, 2 runs (10 atoms, 4×4×4 k-mesh, bands at 5 k-points, spin-polarised): 2.4 to 2.6 min each on 16 vCPUs (AMD EPYC).", "PBEsol+U single point, 6 runs (10 atoms, 2×2×2 k-mesh, spin-polarised): 7 to 13 s each on 4 vCPUs (AMD EPYC), summing to 66 s.", "PBEsol+U search for the lowest filling of the orbitals (10 atoms, 2×2×2 k-mesh, spin-polarised, light settings): 2.6 min on 4 vCPUs (AMD EPYC).", "Together these used 94 vCPU-minutes."]}}